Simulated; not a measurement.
{"formula": "Sc2NiSi", "space_group": "Amm2", "property": "Bader charges", "method": {"name": "r²SCAN, with Bader's analysis of the density", "program": "our DFT code", "known_error": "In our tests on over 100 crystals, our DFT code's and VASP's mean charges of an element differed by 0.01 e in the median, and by about 0.3 e at most, in perchlorates, where our DFT code's match a calculation with all the electrons."}, "notes": ["A Bader charge is not an oxidation state: in a salt it's usually smaller, and in an alloy it also counts how the atoms share the space.", "Our own script averages the atoms' charges, and gives any maximum of the density on a bond between two like atoms of a non-metal or metalloid to those atoms.", "Electrons between the atoms, as in an electride, count as an atom's unless the density has a maximum there."], "structure": {"cell": {"a": 3.969, "b": 3.513, "c": 10.01}, "sites": [["Sc", "2a", 0, 0, 0], ["Sc", "2b", 0.5, 0, 0.2878], ["Ni", "2a", 0, 0, 0.7117], ["Si", "2b", 0.5, 0, 0.5739]], "relaxed_in": "r²SCAN", "starting_structure": "a calculated one from the Alexandria database"}, "values": {"mean_charges_e": {"Sc": 1.52, "Ni": -1.5, "Si": -1.55}, "mean_basin_volumes_Å3": {"Sc": 11.7, "Ni": 22.2, "Si": 24.2}}, "ground_state": {"method": "r²SCAN", "program": "our DFT code", "energy_above_hull_meV_per_atom": 55, "magnetic_order": "none"}, "notes_on_the_results": {"notes": ["The remaining notes are on the crystal's structure and ground state.", "Another structure of this formula, one from Alexandria in space group P2_1/m, lies 21 meV per atom below the crystal."]}, "run_times": {"this_property": ["Our DFT code, r²SCAN single point with Bader charges (4 atoms, 3,300 k-points): 38 s on 4 vCPUs (AMD EPYC)."]}}